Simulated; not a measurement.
{"property": "XPS core-level shifts at a defect", "host": "monoclinic HfO₂", "formula": "HfO2", "space_group": "P2_1/c", "defect": "Sn on a site of Hf next to an interstitial N", "symbol": "Sn_Hf–N_i(+3)", "charge": 3, "series": ["Core-level shifts of N in monoclinic HfO₂", "Core-level shifts of Sn in monoclinic HfO₂", "Core-level shifts of the host's atoms around a guest on a site of Hf next to an interstitial N in monoclinic HfO₂"], "method": "Every value is calculated by DFT, and not measured, in the plane-wave PAW program VASP 6.6.1. The cell has 144 sites, on a lattice from r²SCAN in our DFT code, with one mean-value k-point, a cutoff of 410 eV and the PAW files Hf_sv_GW, N, O and Sn_d. The start is the lowest state of this charge in an earlier search of many sites, shapes and spins, in r²SCAN and HSE06. Its relaxation is in the meta-GGA r²SCAN, as a closed shell. That state's bonds, charges and core levels are used to choose at most three atoms, within 5.5 Å of the defect. On that structure, r²SCAN, the screened hybrid HSE06 and the GGA PBEsol give each one's binding energy as the difference of two total energies (ΔSCF), without and with a whole core hole. Its electron leaves the cell, the valence electrons relax, and the atoms and the other core electrons are held. The hole has no spin, and there is no spin–orbit coupling. Such an energy holds a constant of the PAW file, so only its shift is given, from a reference in the same supercell. Our own code aligns each cell with the perfect one by its far atoms' core levels, and takes out the potential of a charged defect's images, as Kumagai and Oba's point charges (Phys. Rev. B 89, 195205) in the crystal's calculated static permittivity. Bader charges are from critic2, with the smooth valence density summed in the whole density's basins, so they can differ from all-electron ones. The warm-ups start from neutral atoms' density, which in a charged cell draws a harmless warning from VASP's mixer (BRMIX).", "definitions": "A positive shift is to a higher binding energy. It's that between two peaks of one sample, with one Fermi level, in the limit of few defects. A defect that moves the Fermi level also moves all the peaks together, which isn't counted. A charged defect's own potential is counted, with no screening by free carriers or by a nearby defect of the other sign. The initial-state part is from the Kohn–Sham core level in the ground state, and the screening part is the rest, which is negative where the electrons screen the hole better than at the reference. The final state is the one that an SCF with a closed shell reached, and there are no satellites, widths or intensities. Few atoms lie beside a dilute defect, so a shift doesn't show that its peak could be seen. A small v is a vacancy.", "lab_check": "This method missed its lab check, whose mark was a mean miss of 25%. On 36 shifts of a host's atom with one or two known bonds changed, r²SCAN's mean miss was 0.63 eV, or 56% of the measured shifts' mean size (59% in HSE06 and 52% in PBEsol). Of the 34 that were measured at 0.3 eV or more, it gave 33 the right sign and 1 almost no shift, but it gave the smaller shift of Si–H in silicon the wrong sign. All are lines of O, C, Si, Ge or As, so no metal's line was checked, and none was measured at a lone defect in a bulk crystal. They are of the same bond at a surface, at an interface or in a film, where its strain, screening and charge differ. Our shift was too large in 13 of the 14 where our defect was charged (mostly O–H), and too small in 15 of the 22 where it was neutral. On 6 shifts between two forms of a guest, mostly in heavily doped or implanted samples, r²SCAN's mean miss was 2.55 eV (89%), with every sign right. Most of that miss is from two shifts in SiO₂ between forms of opposite charge, which it made about 2.5 times too large.", "known_error": "In our tests in r²SCAN, a cell about twice as large moved 35 shifts at 16 charged defects by a mean 0.02 eV (1.5% of their mean size) and at most 0.08, and 12 shifts at 6 neutral ones by a mean 0.04 eV (6%) and at most 0.15, at a deep defect in silicon. A cutoff of 600 eV with harder PAW files for the light elements moved 20 shifts by a mean 0.01 eV (0.7%). Like atoms' core levels in the perfect cells differ by up to 0.04 eV, and mostly by under 0.01, so a shift of under 0.1 eV means little. Searching 61 defects again, with three times the random moves, found a lower state at 7 of their 183 stable charges (4%).", "lines": [{"line": "N 1s", "atom": "N1", "which": "the defect's own N", "neighbours_in_r²SCAN": "3 O at 1.39 to 1.43 Å, 1 Sn at 2.29 Å and 2 Hf at 2.81 to 2.85 Å", "Bader_charge_in_r²SCAN_e": 0.41, "against": "the line of N_O(-1) in the same crystal", "shift_eV": {"r²SCAN": 9.79, "HSE06": 9.97, "PBEsol": 9.4}, "agreement_between_methods": "The three methods agree on the sign. They span 0.57 eV, or 6% of their mean size.", "parts_in_r²SCAN_eV": {"initial_state": 9.14, "screening": 0.65}, "alignment_and_images_included_in_r²SCAN_eV": 0.79, "reference_sites_in_r²SCAN": [{"neighbours": "4 Hf at 2.10 to 2.17 Å and 4 O at 2.57 to 2.70 Å", "Bader_charge_e": -1.7}]}, {"line": "Sn 3d", "atom": "Sn2", "which": "the defect's own Sn", "neighbours_in_r²SCAN": "6 O at 1.96 to 2.34 Å and 1 N at 2.29 Å", "Bader_charge_in_r²SCAN_e": 2.5, "against": "the line of Sn_Hf(0) in the same crystal", "shift_eV": {"r²SCAN": 0.69, "HSE06": 0.71, "PBEsol": 0.65}, "agreement_between_methods": "The three methods agree on the sign. They span 0.06 eV, or 9% of their mean size.", "parts_in_r²SCAN_eV": {"initial_state": 0.76, "screening": -0.07}, "alignment_and_images_included_in_r²SCAN_eV": 0.6, "reference_sites_in_r²SCAN": [{"neighbours": "7 O at 2.04 to 2.39 Å", "Bader_charge_e": 2.56}]}, {"line": "O 1s", "atom": "O4", "which": "the O whose bonds the defect changes most, or one of several such, which is on or near a site of its own, 1.4 Å from the nearest part of the defect", "neighbours_in_r²SCAN": "1 N at 1.43 Å and 3 Hf at 2.31 to 2.36 Å", "Bader_charge_in_r²SCAN_e": -0.88, "against": "the line of O on the same kind of site in the perfect crystal", "shift_eV": {"r²SCAN": 2.81, "HSE06": 2.9, "PBEsol": 2.71}, "shift_from_the_mean_line_of_all_its_sites_eV": {"r²SCAN": 3.06, "HSE06": 3.16, "PBEsol": 2.95}, "agreement_between_methods": "The three methods agree on the sign. They span 0.19 eV, or 7% of their mean size.", "parts_in_r²SCAN_eV": {"initial_state": 2.66, "screening": 0.15}, "alignment_and_images_included_in_r²SCAN_eV": 0.61, "reference_sites_in_r²SCAN": [{"is_this_atom's": true, "share": 0.5, "neighbours": "4 Hf at 2.14 to 2.25 Å", "Bader_charge_e": -1.35, "shift_from_the_mean_eV": 0.24}, {"share": 0.5, "neighbours": "3 Hf at 2.04 to 2.14 Å", "Bader_charge_e": -1.29, "shift_from_the_mean_eV": -0.24}]}], "structure_in_r²SCAN": {"shape": "One N lies between the sites, with 3 O at 1.39 to 1.43 Å, 1 Sn at 2.29 Å and 2 Hf at 2.81 to 2.85 Å. One Sn lies between the sites, with 6 O at 1.96 to 2.34 Å and 1 N at 2.29 Å. A 7-fold site of Hf is empty, 1.03 Å from the N and 1.28 Å from the Sn. Those two atoms are 2.29 Å apart.", "largest_force_eV_per_Å": 0.03, "triplet_above_the_closed_shell_at_this_structure_and_k_point_eV": 4.46, "nearest_and_most_shifted_atoms": {"columns": "atom, x, y and z (Å from the defect's middle), Bader charge (e), and initial-state shift (eV; Hf 4f, N 1s, O 1s and Sn 3d) from its own site in the perfect crystal, or for one of the defect's own atoms from its reference", "rows": ["N1 0.483 0.081 -0.986 +0.41 +9.14", "Sn2 -0.600 -0.146 1.014 +2.50 +0.76", "O3 -0.386 0.514 -1.987 -0.82 +2.93", "O4 1.550 1.025 -1.085 -0.88 +2.66", "O5 1.064 -1.177 -1.341 -0.88 +2.49", "O6 -1.074 1.723 0.653 -1.26 +0.72", "O7 -1.741 -1.026 -0.346 -1.28 +0.92", "O8 0.815 -1.472 1.460 -1.32 +1.05", "O9 -1.852 -1.661 2.133 -1.33 +1.03", "O10 1.177 1.111 1.701 -1.34 +0.49", "O11 -1.369 0.626 3.081 -1.32 +1.00", "Hf12 2.903 -0.374 -2.338 +2.64 +0.50", "Hf13 0.587 2.325 -2.744 +2.65 +0.69", "Hf14 -0.308 2.377 2.645 +2.65 +0.49", "Hf15 -2.431 -0.408 -2.219 +2.67 +0.76", "O16 -1.204 -1.872 -2.928 -1.28 +0.57", "Hf17 2.297 2.631 0.481 +2.67 +0.83"]}, "references": {"N_O(-1)": "One N lies on a 4-fold site of O, with 4 Hf at 2.10 to 2.17 Å and 4 O at 2.57 to 2.70 Å. The site of O that holds N is of kind 1 of 2, which has 4 Hf at 2.14 to 2.25 Å in the perfect crystal.", "Sn_Hf(0)": "One Sn lies on a 7-fold site of Hf, with 7 O at 2.04 to 2.39 Å."}, "primitive_cell_Å": ["5.1136 0.0000 -0.0068", "0.0000 5.1816 0.0000", "-0.8647 0.0000 5.2237"], "supercell_matrix": [[-1, 2, -1], [1, 2, 1], [2, -1, -1]], "nearest_image_Å": 12.4}, "run_times": ["r²SCAN relaxation in VASP, with core levels and a triplet's single point, 3 runs (144 to 145 atoms): 472 to 1,025 s each on 16 vCPUs (AMD EPYC).", "r²SCAN relaxation of the perfect cell in VASP, with core levels and Bader charges (144 atoms): 341 s on 16 vCPUs (AMD EPYC).", "r²SCAN single point in VASP, and its Bader charges in critic2, 4 runs (144 to 145 atoms): 227 to 274 s each on 16 vCPUs (AMD EPYC, Intel Xeon).", "r²SCAN single points without a core hole and with each, in VASP, from a semilocal warm-up, 4 runs (144 to 145 atoms): 404 to 1,019 s each on 16 vCPUs (AMD EPYC, Intel Xeon).", "HSE06 single point without a core hole, in VASP, from a semilocal warm-up, 4 runs (144 to 145 atoms): 1,096 to 1,899 s each on 16 vCPUs (AMD EPYC, Intel Xeon).", "HSE06 single point with a core hole, in VASP, from a semilocal warm-up, 7 runs (144 to 145 atoms): 1,254 to 2,105 s each on 16 vCPUs (AMD EPYC, Intel Xeon).", "PBEsol single points without a core hole and with each, in VASP, from a semilocal warm-up, 4 runs (144 to 145 atoms): 199 to 549 s each on 16 vCPUs (AMD EPYC).", "PBEsol single point without a core hole, in VASP, from a semilocal warm-up (144 atoms): 222 s on 16 vCPUs (AMD EPYC)."]}